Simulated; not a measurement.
{"formula": "CaLaAuTe3", "space_group": "Cmcm", "property": "electric field gradients and quadrupole couplings", "method": {"name": "r²SCAN+rVV10", "program": "dft", "known_error": "These runs use's own PAW data, which differ from the ground state's."}, "notes": ["The gradients are for atoms at rest. Vzz is the tensor's principal value of largest size. A coupling is the size of eQVzz/h, for the isotope's tabulated quadrupole moment Q (Stone, IAEA, INDC(NDS)-0833, 2021). A site's number counts its element's sites in the structure's order.", "Spin–orbit coupling is left out, which can move the gradients at and beside Au and Te. In our tests it moved some heavy elements' by next to nothing, and Bi's in Bi₂Se₃ by over half.", "The remaining notes are on the crystal's structure and ground state.", "Without spin–orbit coupling, a narrow gap in r²SCAN+rVV10 of a compound of Sb, Te, Hg or Tl can be too wide as well as too narrow.", "With spin–orbit coupling a gap in r²SCAN+rVV10 is usually too narrow, so it needn't be nearer the real one than the gap without."], "caution": "Some of these results are doubtful; see the notes after them.", "values": {"sites": {"Ca": {"Vzz_1e21_V_per_m2": -1.25, "asymmetry": 0.51, "isotope": "43Ca", "quadrupole_coupling_size_MHz": 1.23, "highest_NQR_line_MHz": 0.256}, "La": {"Vzz_1e21_V_per_m2": -2.08, "asymmetry": 0.66, "isotope": "139La", "quadrupole_coupling_size_MHz": 10.3, "highest_NQR_line_MHz": 2.12}, "Au": {"Vzz_1e21_V_per_m2": 7.41, "asymmetry": 0.98, "isotope": "197Au", "quadrupole_coupling_size_MHz": 97.9, "highest_NQR_line_MHz": 56.2}, "Te1": {"Vzz_1e21_V_per_m2": -23.6, "asymmetry": 0.26}, "Te2": {"Vzz_1e21_V_per_m2": 28.5, "asymmetry": 0.04}}}, "structure": {"cell": {"a": 4.347, "b": 14.543, "c": 11.682}, "sites": [["Ca", "4c", 0, 0.2339, 0.25], ["La", "4a", 0, 0, 0], ["Au", "4c", 0, 0.5282, 0.25], ["Te", "4c", 0, 0.9031, 0.25], ["Te", "8f", 0, 0.348, 0.571]], "relaxed_in": "r²SCAN+rVV10", "starting_structure": "a calculated one from the Open Quantum Materials Database"}, "ground_state": {"method": "r²SCAN+rVV10", "program": "dft", "energy_above_hull_meV_per_atom": 86, "magnetic_order": "none"}, "notes_on_the_results": {"notes": ["By Löwdin's projections in the DFT code, Au's d orbitals hold 9.75 electrons, and dxy + dx²−y² − (dxz + dyz)/2 − dz² is −0.02, with z along the axis of Vzz. These counts move charge from anions to cations, so they compare only between sites with like neighbours, and to about 0.03 electron. A positive imbalance makes Vzz more positive, but uneven p orbitals, which aren't counted, often outweigh it.", "The gradient at Au is less sure than the known error says. Those of linear gold(I) were 11 to 38% too small, and those of square-planar gold(III) up to 1.9 mm/s off, most of all where the measured one is near zero.", "Where the asymmetry is near 1, Vzz's sign and axis say little.", "The remaining notes are on the crystal's structure and ground state.", "The crystal's relaxation began in space group Pnma with 24 atoms in the primitive cell, and ended within 0.03 Å of the higher symmetry of space group Cmcm."]}, "run_times": {"this_property": ["r²SCAN+rVV10 single point with electric field gradients (12 atoms, 120 k-points): 41 s on 4 vCPUs (Intel Xeon).", "r²SCAN+rVV10 single point (12 atoms, 120 k-points): 43 s on 4 vCPUs (Intel Xeon).", "Together these used 5.6 vCPU-minutes."]}}